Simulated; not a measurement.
{"material": "amorphous Ga₂₆Te₃₈Se₃₆", "family": "infrared chalcogenide glasses", "design": {"base": "Te", "second": "Ga", "second_percent": 26, "third": "Se", "third_percent": 36, "fourth": null, "fourth_percent": 0}, "nominal_atomic_percent": {"Ga": 26.0, "Se": 36.0, "Te": 38.0}, "method": "One cell of this glass, which learned potentials quenched from the melt and DFT then relaxed. One cell's values scatter about the glass's. The melts were cooled under a load, which was chosen to bring six trial glasses near their measured densities. So fast a quench leaves more disorder than a real glass has, and the composition may really crystallise or unmix. VASP then calculated the cells in r²SCAN+rVV10 at one k-point, without spin. A cell counts as relaxed if no force is over 0.15 eV/Å. A learned potential proposes how the ions follow a strain or a field, and directions in which it slides are pinned. That can leave one cell's modulus a fifth too high. The moduli are Voigt's averages, an upper bound. Neighbours are counted within 0.4 Å of the sum of their covalent radii but not across four-membered rings, and their means are over the atoms. The mean bond length averages each kind of bond's median. The formation energy is from the elements' crystals and molecules, whose runs had their own cutoff and k-meshes, with no correction. The electrons' responses are plain r²SCAN's. The spectrum is of independent electrons on a finer mesh, with the empty bands raised by HSE06's shift. Tauc's line is fitted where α is 100,000 to 400,000 per cm. The index is at 1550 nm, from that spectrum alone. The index leaves out the defects' absorption, below the Tauc gap or under 0.25 eV in r²SCAN. A nearly gapless cell's index can be a fifth from the others'.", "check_against_measurements": {"summary": "Against measurements on chalcogenide films and glasses, this method's mean error, and its root-mean-square error in a change, were: density 3% low and 4% (32 cases, and 1 with no value); Young's modulus 14% low and 20% (32 cases); index 7% high and 11% (18 cases); dielectric constant κ 4% high and 24% (8 cases, and 2 with no value); Tauc gap 22% low and 29% (27 cases). Over amorphous materials of all sorts, they were 1% high and 2% for 50 bond lengths, and 1% high and 13% for 53 coordination numbers. Between like materials the Tauc gap did no better than predicting no change. There were too few cases to judge dielectric constant κ. No formation energy or thermal conductivity was compared.", "properties": {"density": {"bar": "met", "least_change_taken_as_resolved": "10%"}, "Young's modulus": {"bar": "missed, with an error in a change of 20%, against a bar of 13% and 44% for predicting no change", "least_change_taken_as_resolved": "22%"}, "refractive index": {"bar": "missed, with an error in a change of 11%, against a bar of 3.5% and 22% for predicting no change", "least_change_taken_as_resolved": "13%"}, "mean bond length": {"bar": "missed, with an error in a change of 2.7% among films, against a bar of 2% and 22% for predicting no change", "least_change_taken_as_resolved": "4%"}, "mean coordination number": {"bar": "missed, with an error in a change of 13% (15% among films), against a bar of 10% and 69% for predicting no change", "least_change_taken_as_resolved": "17%"}}, "failed": {"Tauc gap, between like materials": "an error in a change of 29%, against a bar of 9% and 24% for predicting no change"}}, "atoms_in_the_cell": {"Ga": 26, "Se": 36, "Te": 38}, "density_g_per_cm3": 5.19, "youngs_modulus_gpa": 23.949, "mean_coordination": 2.82, "mean_bond_length_angstrom": 2.556, "formation_energy_ev_per_atom": -0.308, "bulk_modulus_gpa": 20.311, "shear_modulus_gpa": 9.186, "failures": [], "structure_from_the_learned_potential": {"cubic_cell_side_angstrom": 14.509, "positions_angstrom": {"Ga": [[13.123, 7.71, 13.576], [12.568, 0.285, 13.694], [4.7, 0.223, 5.627], [1.798, 4.03, 0.623], [2.69, 6.035, 8.164], [11.075, 10.704, 4.571], [13.035, 5.594, 2.255], [0.769, 12.664, 11.939], [12.878, 13.146, 6.565], [7.529, 2.791, 9.707], [13.351, 12.931, 2.81], [0.386, 10.201, 4.774], [6.75, 4.081, 7.026], [9.994, 11.893, 7.587], [6.41, 2.36, 13.129], [13.349, 3.682, 5.496], [12.752, 9.299, 1.861], [4.105, 13.538, 12.815], [13.675, 4.132, 13.475], [4.561, 3.296, 10.031], [1.815, 0.347, 0.264], [10.451, 4.258, 7.856], [11.926, 13.203, 10.31], [2.217, 5.65, 4.635], [2.82, 2.647, 6.752], [1.897, 13.572, 5.284]], "Se": [[14.009, 3.566, 1.385], [4.004, 6.098, 6.177], [12.889, 12.66, 12.498], [2.259, 11.271, 5.776], [3.056, 12.668, 0.436], [14.054, 0.132, 1.142], [3.659, 7.331, 9.924], [11.721, 9.669, 14.18], [1.336, 5.031, 13.043], [6.242, 14.46, 13.055], [11.464, 11.001, 9.375], [4.426, 11.372, 11.724], [1.551, 8.057, 4.985], [2.38, 3.687, 8.914], [12.979, 10.706, 6.202], [3.117, 2.105, 1.139], [14.262, 7.45, 1.246], [2.798, 0.245, 7.282], [11.057, 12.561, 3.041], [13.091, 5.899, 4.631], [11.2, 8.62, 3.45], [1.26, 3.379, 4.982], [8.698, 2.602, 7.512], [9.166, 10.372, 6.022], [6.234, 4.91, 9.251], [3.392, 14.339, 3.651], [9.91, 5.403, 9.878], [1.678, 11.206, 13.67], [4.621, 8.847, 0.161], [11.827, 5.718, 13.186], [7.189, 7.968, 11.054], [4.446, 3.552, 12.41], [5.672, 1.318, 9.315], [10.672, 13.997, 6.821], [14.11, 14.267, 4.788], [0.074, 10.868, 2.443]], "Te": [[11.025, 7.595, 9.268], [11.661, 2.107, 4.171], [6.962, 2.85, 1.196], [9.592, 14.307, 10.727], [10.26, 0.537, 0.392], [8.695, 2.966, 11.987], [3.317, 5.532, 2.259], [8.708, 11.657, 9.917], [2.981, 9.329, 8.492], [9.374, 8.178, 14.392], [12.885, 3.41, 8.029], [6.602, 0.064, 1.827], [5.441, 10.412, 7.914], [8.331, 8.682, 8.897], [10.661, 5.143, 1.209], [9.668, 3.974, 3.76], [7.585, 9.7, 12.962], [0.961, 11.918, 9.45], [13.92, 14.165, 8.825], [13.832, 6.306, 10.107], [9.362, 12.772, 13.7], [7.292, 5.871, 0.081], [5.09, 2.849, 5.391], [5.738, 12.454, 9.824], [8.095, 0.21, 4.181], [7.458, 9.106, 2.888], [7.629, 11.773, 1.137], [10.253, 6.043, 5.753], [4.789, 6.522, 13.576], [7.053, 6.288, 3.036], [1.994, 0.478, 12.109], [7.434, 6.445, 6.033], [5.1, 10.007, 3.989], [0.032, 8.541, 11.605], [13.08, 2.112, 11.969], [6.665, 13.068, 5.867], [0.362, 7.183, 7.651], [3.252, 8.537, 2.362]]}}, "structure_relaxed_by_dft": {"cubic_cell_side_angstrom": 14.488, "positions_angstrom": {"Ga": [[13.2, 7.704, 13.558], [12.506, 0.479, 13.658], [4.692, 0.131, 5.625], [1.787, 4.009, 0.617], [2.681, 5.99, 8.158], [11.072, 10.663, 4.557], [12.949, 5.581, 2.252], [0.688, 12.653, 11.933], [12.818, 13.101, 6.533], [7.558, 2.715, 9.597], [13.343, 12.926, 2.804], [0.411, 10.188, 4.839], [6.768, 4.019, 6.965], [9.952, 11.812, 7.593], [6.284, 2.342, 13.048], [13.381, 3.613, 5.451], [12.925, 9.319, 1.884], [4.096, 13.439, 12.796], [13.632, 4.212, 13.479], [4.558, 3.247, 9.918], [1.773, 0.324, 0.246], [10.527, 4.205, 7.821], [11.834, 13.29, 10.246], [2.243, 5.627, 4.654], [2.816, 2.594, 6.701], [1.873, 13.558, 5.295]], "Se": [[13.98, 3.566, 1.378], [4.02, 6.071, 6.182], [12.752, 12.823, 12.469], [2.25, 11.275, 5.863], [2.96, 12.605, 0.426], [13.98, 0.166, 1.134], [3.628, 7.27, 9.944], [11.947, 9.784, 14.126], [1.347, 5.029, 13.027], [6.216, 14.431, 13.069], [11.345, 11.029, 9.506], [4.519, 11.289, 11.719], [1.54, 8.024, 4.92], [2.366, 3.626, 8.856], [12.943, 10.653, 6.214], [3.119, 2.082, 1.072], [14.297, 7.396, 1.269], [2.782, 0.222, 7.295], [11.057, 12.509, 3.009], [13.067, 5.858, 4.651], [11.246, 8.616, 3.346], [1.302, 3.334, 4.892], [8.734, 2.572, 7.403], [9.194, 10.261, 6.01], [6.263, 4.854, 9.199], [3.358, 14.293, 3.648], [10.064, 5.332, 9.877], [1.52, 11.174, 13.652], [4.646, 8.809, 0.135], [11.788, 5.819, 13.172], [7.452, 7.817, 11.207], [4.369, 3.549, 12.274], [5.687, 1.263, 9.239], [10.597, 13.912, 6.747], [14.058, 14.253, 4.786], [0.198, 10.921, 2.508]], "Te": [[11.069, 7.576, 9.223], [11.609, 2.075, 4.215], [6.722, 3.295, 1.018], [9.487, 14.471, 10.449], [10.114, 0.874, 0.315], [8.68, 2.843, 11.941], [3.371, 5.528, 2.27], [8.559, 11.784, 9.89], [2.923, 9.243, 8.477], [9.548, 8.956, 0.361], [12.952, 3.312, 7.988], [6.538, 14.422, 1.895], [5.426, 10.239, 7.953], [8.424, 8.616, 8.971], [10.595, 5.17, 1.196], [9.681, 4.031, 3.77], [7.735, 9.711, 12.909], [0.735, 11.751, 9.488], [13.903, 14.115, 8.779], [13.902, 6.167, 10.114], [9.665, 12.828, 13.983], [7.148, 5.796, 14.457], [5.107, 2.773, 5.348], [5.535, 12.444, 9.692], [8.03, 0.066, 4.228], [7.306, 9.007, 2.992], [7.572, 11.995, 1.135], [10.362, 6.061, 5.757], [4.65, 6.531, 13.425], [7.05, 6.282, 3.299], [1.991, 0.435, 12.054], [7.487, 6.443, 6.119], [4.873, 9.94, 3.941], [0.306, 8.355, 11.643], [13.077, 2.237, 11.908], [6.581, 12.872, 5.892], [0.344, 7.128, 7.663], [3.125, 8.477, 2.22]]}}, "run_times": ["melt and quench on a learned NEP in LAMMPS, and an anneal on PET-MAD-S 1.6, 6 runs (100 atoms): 704 to 788 s each on 4 vCPUs (Intel Xeon).", "r²SCAN+rVV10 relaxation in VASP, 6 runs (100 atoms): 696 to 1,916 s each on 16 vCPUs (AMD EPYC).", "a step, with no result, 4 runs: 117 to 177 s each on 16 vCPUs (AMD EPYC).", "r²SCAN+rVV10 elastic constants in VASP, 6 runs (100 atoms): 931 to 1,435 s each on 16 vCPUs (AMD EPYC, Intel Xeon).", "HSE06 levels in VASP, 4 runs (100 atoms): 170 to 268 s each on 16 vCPUs (AMD EPYC).", "r²SCAN optical spectrum in VASP, 4 runs (100 atoms): 642 to 1,372 s each on 16 vCPUs (AMD EPYC, Intel Xeon)."]}